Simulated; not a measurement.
{"film": "NbSi2", "face": "NbSi₂(10-12)", "precursor": "NbF5", "co_reactants": ["SiH3CH3"], "about": "A calculated cycle of thermal atomic layer deposition (ALD), in growth on one face of the film itself, so it says nothing of nucleation on another material. Its values are calculated, and use a measurement only where they say so. The precursor and the process may never have been tried, and volatility wasn't calculated. * marks an adsorbed species, (g) a gas and (s) a solid. Formulas show which atoms are joined, and no multiple bonds.", "caveat": "In rev-vdW-DF2's tests of this slab with Cl, CO and an adatom, a finer k-mesh than the energies' moved an energy of adsorption by up to 0.006 eV (0.5%), a wider cell (where the site was the same) by 0.01 eV (1.0%), and more held layers by 0.03 eV (2.5%), where the percentages are of those energies' mean size.", "series": ["Thermal ALD on NbSi₂(10-12) with SiH3CH3, in which the metal's precursor changes", "Thermal ALD on NbSi₂(10-12) from NbF5, in which the co-reactant changes", "Thermal ALD from NbF5 and SiH3CH3, in which the film or its face changes"], "conditions": "Single NbF5 units are in equilibrium with larger molecules, which are taken to land as such units with no barrier.", "method": {"slab": "The slab was cut from the crystal at rev-vdW-DF2's lattice (a = 4.810, c = 6.607 Å), and is 7.6 Å thick, with its lowest 52% of atoms held and Si outermost. In rev-vdW-DF2 it had the lowest surface energy, by only 1 to 3%, of 24 endings of 6 low-index faces that aren't polar, each in its smallest cell, at chemical potentials midway between those of the film's equilibria with its two neighbouring solids.", "dft": "Plane-wave PAW DFT in our DFT code. Each adsorbed fragment and each step was calculated alone on a slab about 11 to 14 Å wide. Learned potentials proposed poses and paths, and rev-vdW-DF2 gave the structures and the adsorbates' harmonic vibrations. r²SCAN+rVV10, optB88-vdW and RPBE are single points on those. optB88-vdW is close kin to rev-vdW-DF2, so their agreement shows little. RPBE has no dispersion, and can leave a molecule unbound on those structures, which acts as a false barrier to its landing, so its kinetics means little for bulky precursors.", "network": "The steps were listed by rule: the loss of each ligand, the scissions of small fragments, chosen transfers of H and of ligands, and the ways to volatile products. A step outside that list may be faster. A metal complex or silane that any of our cycles doses is taken only in the pose in which it lands, even where a step makes it on the face. Some have a form that is lower by 0.2 to about 2 eV, so such a step can be far too slow. No step here joins C* to C2*, which can matter. ", "rates": "Harmonic transition-state theory, on the adsorbates' own modes less a saddle's lowest, with those under 50 cm⁻¹ raised to that, and ideal gases with their full entropy. There's no tunnelling, and equivalent paths count once. Diffusion and a molecule's landing in its adsorbed state are assumed to have no barrier. An atom joins or leaves a solid, with no barrier, as a bare adatom. On a flat face a lone one usually lies well above the solid, so the last ligand may leave more easily at a real step or island. A metal atom can also do so with one of the face's O, as at a kink, and in a further run with one halogen. Either can give etching, which may or may not be real. Where DFT's layers of a compound film's own elements, or of Al or Zn, gather into islands, atoms also pass straight between those and the solids, which can speed etching as well as growth, though a step's values are a lone adatom's. Other atoms first have to leave theirs.", "simulation": "Our own mean-field rate equations, with 15 sites a nm² and nothing fitted to measurements, ran from the clean face for up to 100 cycles. Residues can go on building up for thousands, so even a growth that isn't marked as still changing may later fall, or stop. By-products never return, one with a metal, Si or B but no C or H leaves no faster than its vapour pressure in that functional allows (where it isn't also a reactant, and the calculated solids and 100 Pa of O2 can make it up; RPBE's is often many powers of ten above the others', and can give false etching), and the face keeps its structure. In a cycle, residues stay on top and block the face, and a solid that their chemical potentials favour is only noted. The precursor was also run by itself, on the steps that all its cycles on this face share, and once more with its metal's carbides, nitrides, oxides and phosphides free to grow and one atomic layer of the film within reach. Any carbon of its own can also become graphite, with no barrier, in a third such run, and in no other. In those three its own O, and its N except on a nitride, are crowded as its other fragments are. No other solid has a surface of its own, so the model can miss the growth of an oxide that ends a real window. The cycles ended sooner only where they repeated exactly, or were very slow to integrate. Any others are marked as still changing if their deposit varied by over 5% plus 0.005 atoms a nm² in the last 30, unless they swing. A swing's mean can depend on the time steps. The metal and each calculated compound of the film's two elements can grow, with no barrier to nucleation or to mixing, though a bare metal atom reaches a compound only through its pure solid, and one atomic layer of the earlier film can react in each cycle, or in the whole of a reactant's run by itself. Many windows rest on that depth. Si or B that nothing takes up stays adsorbed, so its dose limits itself by assumption. Bare foreign adatoms that are under 1e-20 a site name no solid, unless the face also holds islands of them, or bare carbon chains.", "crowding": "A fragment's binding weakens as in DFT's layers of it, or of one with the same two or more atoms other than H, and steeply beyond the densest, which a small cell can make too sharp for a large ligand. Any other, and NH3, is raised by the layer's spreading pressure times its van der Waals footprint, and if it's volatile by at most its binding. Any attraction in DFT's layers is left out, unless single atoms gather into islands. A gas with a calculated vapour pressure counts as volatile above 1e-4 Pa, a sharp switch that can itself start or stop the growth. Only this cycle's own layers lend their curves, so another cycle on this face may crowd the same fragment differently. A molecule that may lie on top of the layer takes almost no room, so one that evaporates slowly can pile up past a layer. A metal complex's saddle is raised as its reactants are, and any other by the mean of its two sides. There are no hydrogen bonds between unlike species, so NH3 and H2O are hindered too much. In 5678 of our rev-vdW-DF2 calculations of a fragment or a saddle in a layer of another, made after this rule was chosen, the mean rise was 0.52 eV, and 0.80 eV by this rule, whose mean error was 0.50 eV (77% of the rises' mean size). 40% of those layers were of O, CO, Cl or F, and 75% on pure metals. A full layer can jam, since a step's products need their whole size in it, which can give a false lack of growth. Growth can be very sensitive to those sizes: making one residue 7% smaller cut one cycle's a hundredfold, and giving fragments that differ only in H their own sizes, in place of one, moved some onsets by over 200 K, in several functionals alike. The model also assumes that H crowds only H, that bare metal atoms crowd only each other, that a co-reactant's own O, N, halogen, Si, B, Al or Zn species crowd only each other (but for O beside a halide or oxide precursor), and that all the rest crowd each other. In DFT's layers those groups do crowd each other. The assumption stands in for a real layer's defects and for reactions on top of it, so the groups' amounts can add up to more than a real face holds. One further run has a single group."}, "checks_against_measurements": ["This model missed our pass mark against published processes (70% of each outcome right, and temperatures within 50 K, better than guessing their median and 75% in order). So did an earlier version, whose cases guided its changes. It ran at its own doses, on flat faces, and is fitted to no case, but wasn't built blind to any. Growth counted, self-limited or not, at any temperature that the paper tried, unless one foreign solid stayed favoured. The figures are rev-vdW-DF2's. Its new cases are too few for a pass. Of 6 processes that grew the metal, it grew it in 3, but all of those are just old cases with one more dose. In 6 that grew an oxide or a nitride, it grew no metal, but nothing else either. For 7 precursors, its temperatures of decomposition were a mean 219 K from the published ones (42% of the absolute temperature; +162 K with its sign), or 120 K (23%; +40 K) if their carbon can become graphite, against 85 K for guessing their median. Many of the published ones are only upper bounds, and one is disputed. On the old cases, which are no test of the changes, it grew the metal in 19 of the 24 that did (RPBE in 4, and rev-vdW-DF2 in 2 if every adsorbate crowds every other), and wrongly in 3 of the 11 that didn't. It was off by 78 K (16%; +58 K) in 18 lowest reported temperatures of growth, against 47 K for guessing, and by 267 K (50%; +255 K) in 8 of decomposition, or 126 K (24%; +37 K) with graphite, against 86 K. Temperatures outside 50 to 650 °C count as those ends, and without graphite 9 of the 15 precursors didn't decompose below 650 °C. Most of the processes that grew the metal burn the ligands of Ru, Rh or Ir, and none confirms the model's growth from a chloride, or of a silicide or an aluminide.", "Against the tabulated enthalpies of 26 whole reactions of 12 precursors (halides, carbonyls and RuO₄), for each molecule of precursor, the mean absolute error was 1.57 eV (47% of the mean size) in rev-vdW-DF2, 1.59 (47%) in r²SCAN+rVV10, 1.94 (57%) in optB88-vdW and 1.76 (52%) in RPBE. Every one was too far uphill in every method, so the methods' spread doesn't show this error. VASP repeated three of them in all but RPBE, and was a further 0.05 to 0.36 eV uphill (2% to 13% of the error). In rev-vdW-DF2, 93 differences between them of over 0.3 eV (5.1 on average) were 15% off, and 95% had the right sign. So rev-vdW-DF2 missed our pass mark (0.5 eV and 15%). For 3 that burn two precursors' ligands, the mean absolute error was 5.53 eV (8.9% of the mean size) in rev-vdW-DF2, 4.46 (7.1%) in r²SCAN+rVV10, 5.67 (9.1%) in optB88-vdW and 4.88 (7.8%) in RPBE. So rev-vdW-DF2 missed our pass mark (the same).", "Against 15 barriers of small molecules on Ru, Rh, Ir and NiAl, derived from measurements (three are those of functionals that match molecular beams, one of them RPBE), the mean absolute error was 0.41 eV (46% of the mean size) in rev-vdW-DF2, 0.50 (55%) in r²SCAN+rVV10, 0.35 (39%) in optB88-vdW and 0.16 (18%) in RPBE. On average rev-vdW-DF2 put the 7 from the gas 0.56 eV (77%) too low, the 5 splittings on the surface 0.29 eV (31%) too low and the 3 recombinations 0.28 eV (22%) too high. In rev-vdW-DF2, 29 differences between them of over 0.2 eV (0.87 on average) were 58% off, and 86% had the right sign. So rev-vdW-DF2 missed our pass mark (0.2 eV and 25%, with differences under 50% off and 85% right in sign). RPBE met it. Trends between faces are barely tested. No measured case had a halogen, a precursor or a large ligand, or was on Mo or a silicide.", "Against 9 binding energies of H, O and small molecules on Ru, Rh and Ir, derived from measurements, the mean absolute error was 0.33 eV (29% of the mean size) in rev-vdW-DF2, 0.49 (43%) in r²SCAN+rVV10, 0.33 (29%) in optB88-vdW and 0.29 (25%) in RPBE. In rev-vdW-DF2, all of them were too strong. RPBE's error is mostly that of NH₃ and two alkanes, which it binds too weakly or not at all. So rev-vdW-DF2 missed our pass mark (0.2 eV and 25%, with differences under 50% off and 85% right in sign). Trends between faces are barely tested. No measured case had a halogen, a precursor or a large ligand, or was on Mo or a compound."], "this_network": {"fragments": 49, "steps": {"with a saddle": 71, "with no saddle on their lowest proposed path": 2, "with an estimated top": 1, "dropped, since a fragment of theirs falls apart by itself": 1}, "layers": 12}, "how_steps_are_given": "All are for the bare face, and count from reactants that lie apart, so crowding changes them. A rate is the constant times each reactant's coverage, and a landing's is for one site at its dose's pressure. The lists of fastest steps rank only scissions, chosen transfers and desorption, and not additions or most other reverse steps, which may be faster.", "cycle": {"simulation": "rev-vdW-DF2's at 275 °C", "outcome": "self-limited growth, off the film's composition, with solid Nb6C5 favoured", "its last cycle's balance for each Nb atom, to two figures, without traces but with side reactions, which an endless supply of gas can make huge": "NbF5(g) + 2 SiH3CH3(g) → 0.12 Nb5Si3(s) + 0.41 Nb(s) + 1.3 SiF3CH3(g) + 0.35 SiHF3(g) + 0.32 C2H2(g) + 3.5 H2(g)", "route": "One closed route along that cycle's net flows, for one unit of Nb5Si3. Others run beside it, so its net reaction needn't be the balance.", "net": {"reaction": "5 NbF5(g) + 34/3 SiH3CH3(g) → Nb5Si3(s) + 25/3 SiF3CH3(g) + 3/2 C2H2(g) + 20 H2(g)", "electronic energy, and free energy at 200, 300 and 400 °C with each gas at 1 bar, in eV": {"rev-vdW-DF2": [-10.64, -17.78, -19.05, -20.37], "r²SCAN+rVV10": [-11.51, -18.65, -19.92, -21.24], "optB88-vdW": [-9.5, -16.64, -17.91, -19.23], "RPBE": [-7.19, -14.33, -15.6, -16.92]}, "by_other_methods": {"about": "Enthalpy at 298 K, partly from measurement. The gases and the solid's free atoms are in each method, in Gaussians, with rev-vdW-DF2's vibrations. It has no spin–orbit coupling, whose lowering of a heavy atom would put deposition further downhill. No rate or simulation uses it. Against the tabulated enthalpies of 12 reductions of gaseous halides and oxides by H₂, the mean absolute error was 0.46 eV (20% of the mean size) in ωB97M-V, 0.55 (23%) in ωB97M(2) and 0.35 (15%) in CCSD(T). So ωB97M-V missed our pass mark (0.5 eV and 15%). On the 26 reactions by which the slabs' methods were checked, the mean absolute error was 0.72 eV (21% of the mean size) in ωB97M-V, 0.85 (25%) in ωB97M(2) and 0.32 (9.4%) in CCSD(T). On the 3 that burn ligands, the mean absolute error was 1.68 eV (2.7% of the mean size) in ωB97M-V, 1.68 (2.7%) in ωB97M(2) and 0.32 (2.1%) in CCSD(T) (on the 1 that gave a value). No scored case had Rh or Ir.", "enthalpy_at_25_°C_eV": {"CCSD(T)": -18.64, "ωB97M-V": -16.91, "ωB97M(2)": -15.73}}}, "doses": [{"dose": "NbF5", "sum": "5 NbF5(g) + 25/3 SiCH3* → 5 Nb(s) + 25/3 SiF3CH3(g)", "steps": [{"step": "NbF5(g) → NbF5*", "times": "5", "rev-vdW-DF2": [-0.71, 0.0, 3.8, 3.7, 3.7], "r²SCAN+rVV10": [-1.01, 0.0, 3.8, 3.7, 3.7], "optB88-vdW": [-0.78, 0.0, 3.8, 3.7, 3.7], "RPBE": [0.67, 0.67, -8.5, -7.1, -6.0]}, {"step": "NbF5* → NbF4* + F*", "times": "5", "rev-vdW-DF2": [-0.71, 0.01, 12.5, 12.6, 12.6], "r²SCAN+rVV10": [-0.67, 0.03, 12.4, 12.5, 12.5], "optB88-vdW": [-0.71, 0.01, 12.5, 12.5, 12.6], "RPBE": [-1.14, 0.0, 13.0, 13.0, 12.9], "bonds_at_the_saddle": "Nb–F 2.71 Å", "log10_prefactor": 12.7}, {"step": "NbF4* → NbF3* + F*", "times": "5", "rev-vdW-DF2": [-0.24, 0.47, 7.4, 8.2, 8.8], "r²SCAN+rVV10": [-0.5, 0.18, 10.5, 10.8, 11.0], "optB88-vdW": [-0.2, 0.45, 7.6, 8.4, 9.0], "RPBE": [0.03, 0.63, 5.6, 6.8, 7.6], "bonds_at_the_saddle": "Nb–F 3.55 Å", "log10_prefactor": 12.4}, {"step": "NbF3* → NbF2* + F*", "times": "5", "note": "Its lowest proposed path had no saddle. Any further barrier is the height of a pose on that path over the lowest one.", "rev-vdW-DF2": [-0.15, 0.08, 11.8, 11.9, 12.0], "r²SCAN+rVV10": [-0.22, 0.22, 10.3, 10.7, 11.0], "optB88-vdW": [-0.13, 0.12, 11.3, 11.6, 11.7], "RPBE": [-0.2, 0.01, 12.6, 12.6, 12.6], "log10_prefactor": 12.6}, {"step": "NbF2* → NbF* + F*", "times": "5", "rev-vdW-DF2": [-0.36, 0.47, 7.7, 8.6, 9.2], "r²SCAN+rVV10": [-0.28, 0.69, 5.4, 6.7, 7.6], "optB88-vdW": [-0.29, 0.52, 7.2, 8.2, 8.9], "RPBE": [-0.41, 0.39, 8.6, 9.3, 9.8], "bonds_at_the_saddle": "Nb–F 3.17 Å", "log10_prefactor": 12.8}, {"step": "NbF* → Nb* + F*", "times": "5", "rev-vdW-DF2": [0.86, 0.86, 3.1, 4.8, 6.0], "r²SCAN+rVV10": [0.6, 0.85, 3.2, 4.7, 5.8], "optB88-vdW": [0.85, 0.85, 3.2, 4.9, 6.0], "RPBE": [1.08, 1.08, 0.8, 2.9, 4.4], "bonds_at_the_saddle": "Nb–F 2.82 Å", "log10_prefactor": 12.4}, {"step": "SiCH3* + F* → SiFCH3*", "times": "25/3", "rev-vdW-DF2": [0.42, 0.72, 5.1, 6.5, 7.4], "r²SCAN+rVV10": [0.5, 0.88, 3.4, 5.1, 6.2], "optB88-vdW": [0.32, 0.64, 5.9, 7.1, 8.0], "RPBE": [0.28, 0.77, 4.6, 6.1, 7.1], "bonds_at_the_saddle": "Si–F 2.27 Å", "log10_prefactor": 12.8}, {"step": "SiFCH3* + F* → SiF2CH3*", "times": "25/3", "rev-vdW-DF2": [-0.2, 0.19, 10.9, 11.3, 11.5], "r²SCAN+rVV10": [-0.25, 0.29, 9.9, 10.4, 10.8], "optB88-vdW": [-0.27, 0.18, 11.0, 11.4, 11.6], "RPBE": [-0.31, 0.24, 10.4, 10.9, 11.2], "bonds_at_the_saddle": "Si–F 2.31 Å", "log10_prefactor": 13.0}, {"step": "SiF2CH3* + F* → SiF3CH3*", "times": "25/3", "rev-vdW-DF2": [0.05, 0.88, 3.1, 4.8, 5.9], "r²SCAN+rVV10": [0.14, 0.99, 2.0, 3.8, 5.1], "optB88-vdW": [0.03, 0.88, 3.2, 4.8, 6.0], "RPBE": [-0.27, 0.82, 3.8, 5.3, 6.4], "bonds_at_the_saddle": "Si–F 1.77 Å", "log10_prefactor": 12.5}, {"step": "SiF3CH3* → SiF3CH3(g)", "times": "25/3", "rev-vdW-DF2": [0.31, 0.31, 12.6, 13.0, 13.1], "r²SCAN+rVV10": [0.33, 0.33, 12.4, 12.8, 13.1], "optB88-vdW": [0.39, 0.39, 11.7, 12.2, 12.6], "RPBE": [-0.09, 0.0, 13.0, 13.1, 13.1], "log10_prefactor": 15.7}, {"step": "Nb* → Nb(s)", "times": "5", "reaction_energy_eV": {"rev-vdW-DF2": -0.3, "r²SCAN+rVV10": 0.05, "optB88-vdW": -0.34, "RPBE": -0.16}}]}, {"dose": "SiH3CH3", "sum": "5 Nb(s) + 34/3 SiH3CH3(g) → Nb5Si3(s) + 3/2 C2H2(g) + 25/3 SiCH3* + 20 H2(g)", "steps": [{"step": "SiH3CH3(g) → SiH3CH3*", "times": "34/3", "rev-vdW-DF2": [-0.85, 0.0, 5.1, 5.0, 5.0], "r²SCAN+rVV10": [-0.91, 0.0, 5.1, 5.0, 5.0], "optB88-vdW": [-0.7, 0.0, 5.1, 5.0, 5.0], "RPBE": [-0.1, 0.0, 2.2, 2.1, 2.1]}, {"step": "SiH3CH3* → SiH2CH3* + H*", "times": "34/3", "rev-vdW-DF2": [-0.69, 0.03, 13.0, 13.1, 13.1], "r²SCAN+rVV10": [-0.78, 0.03, 13.0, 13.1, 13.1], "optB88-vdW": [-0.6, 0.05, 12.9, 13.0, 13.0], "RPBE": [-0.62, 0.04, 13.0, 13.1, 13.1], "bonds_at_the_saddle": "Si–H 1.96 Å", "log10_prefactor": 13.3}, {"step": "SiH2CH3* → SiHCH3* + H*", "times": "34/3", "note": "In DFT further bonds parted beyond its top.", "rev-vdW-DF2": [-0.34, 0.06, 13.0, 13.0, 13.0], "r²SCAN+rVV10": [-0.39, 0.05, 13.0, 13.1, 13.1], "optB88-vdW": [-0.35, 0.08, 12.7, 12.8, 12.9], "RPBE": [-0.33, 0.06, 13.0, 13.0, 13.0], "bonds_at_the_saddle": "Si–H 2.02 Å", "log10_prefactor": 13.5}, {"step": "SiHCH3* → SiCH3* + H*", "times": "34/3", "rev-vdW-DF2": [-0.36, 0.03, 13.0, 13.1, 13.1], "r²SCAN+rVV10": [-0.43, 0.03, 13.0, 13.1, 13.1], "optB88-vdW": [-0.35, 0.06, 12.8, 12.9, 12.9], "RPBE": [-0.35, 0.03, 13.0, 13.1, 13.1], "bonds_at_the_saddle": "Si–H 1.97 Å", "log10_prefactor": 13.4}, {"step": "SiCH3* → CH3* + Si*", "times": "3", "rev-vdW-DF2": [0.23, 1.68, -5.0, -1.9, 0.2], "r²SCAN+rVV10": [0.21, 1.79, -6.2, -2.9, -0.6], "optB88-vdW": [0.18, 1.69, -5.1, -2.0, 0.2], "RPBE": [0.33, 1.82, -6.5, -3.2, -0.9], "bonds_at_the_saddle": "C–Si 2.63 Å", "log10_prefactor": 12.8}, {"step": "CH3* → CH2* + H*", "times": "3", "rev-vdW-DF2": [0.09, 0.91, 4.4, 5.9, 6.9], "r²SCAN+rVV10": [0.06, 0.94, 4.1, 5.6, 6.7], "optB88-vdW": [0.11, 0.94, 4.1, 5.6, 6.7], "RPBE": [0.25, 0.93, 4.2, 5.7, 6.7], "bonds_at_the_saddle": "C–H 1.76 Å", "log10_prefactor": 13.9}, {"step": "CH2* → CH* + H*", "times": "3", "rev-vdW-DF2": [-0.16, 0.54, 8.4, 9.2, 9.8], "r²SCAN+rVV10": [-0.18, 0.64, 7.4, 8.4, 9.1], "optB88-vdW": [-0.17, 0.58, 8.0, 8.9, 9.5], "RPBE": [-0.1, 0.6, 7.8, 8.7, 9.4], "bonds_at_the_saddle": "C–H 1.62 Å", "log10_prefactor": 14.0}, {"step": "5/3 Nb(s) + Si* → 1/3 Nb5Si3(s)", "times": "3", "reaction_energy_eV": {"rev-vdW-DF2": -1.65, "r²SCAN+rVV10": -1.94, "optB88-vdW": -1.52, "RPBE": -1.67}}, {"step": "2 CH* → C2H2*", "times": "3/2", "rev-vdW-DF2": [0.37, 1.13, 1.4, 3.5, 5.0], "r²SCAN+rVV10": [0.37, 1.32, -0.6, 1.9, 3.6], "optB88-vdW": [0.4, 1.22, 0.5, 2.7, 4.3], "RPBE": [0.22, 1.16, 1.1, 3.3, 4.8], "bonds_at_the_saddle": "C–C 1.82 Å", "log10_prefactor": 13.4}, {"step": "C2H2* → C2H2(g)", "times": "3/2", "rev-vdW-DF2": [2.67, 2.67, -10.6, -5.8, -2.4], "r²SCAN+rVV10": [2.96, 2.96, -13.6, -8.3, -4.5], "optB88-vdW": [2.61, 2.61, -9.9, -5.2, -1.9], "RPBE": [2.07, 2.07, -4.2, -0.5, 2.1], "log10_prefactor": 17.8}, {"step": "2 H* → H2*", "times": "20", "note": "Its top is the highest of several saddles.", "rev-vdW-DF2": [0.68, 1.35, -0.7, 1.9, 3.7], "r²SCAN+rVV10": [0.78, 1.51, -2.5, 0.4, 2.5], "optB88-vdW": [0.68, 1.31, -0.3, 2.2, 4.0], "RPBE": [0.61, 1.27, 0.1, 2.6, 4.3], "bonds_at_the_saddle": "H–H 0.77 Å", "log10_prefactor": 13.7}, {"step": "H2* → H2(g)", "times": "20", "rev-vdW-DF2": [0.23, 0.23, 13.0, 13.1, 13.1], "r²SCAN+rVV10": [0.3, 0.3, 12.4, 12.8, 13.1], "optB88-vdW": [0.16, 0.16, 13.0, 13.1, 13.1], "RPBE": [0.02, 0.02, 13.0, 13.1, 13.1], "log10_prefactor": 15.1}]}]}, "competing_reactions": {"fastest_steps_of_each_reactant_and_ligand": {"NbF5*": [{"step": "NbF5* → NbF4* + F*", "values": "as above"}, {"step": "NbF5* → NbF5(g)", "rev-vdW-DF2": [0.71, 0.71, 10.6, 11.8, 12.6], "r²SCAN+rVV10": [1.01, 1.01, 7.4, 9.1, 10.3], "optB88-vdW": [0.78, 0.78, 9.9, 11.1, 12.0], "RPBE": [-0.67, 0.0, 13.0, 13.1, 13.1], "log10_prefactor": 18.0}, {"step": "NbF5* + Si* → NbF4* + SiF*", "rev-vdW-DF2": [-1.01, 0.63, 6.3, 7.4, 8.2], "r²SCAN+rVV10": [-0.95, 0.82, 4.2, 5.7, 6.8], "optB88-vdW": [-0.9, 0.73, 5.1, 6.5, 7.4], "RPBE": [-1.53, 0.64, 6.2, 7.3, 8.2], "bonds_at_the_saddle": "Nb–F 2.02 Å, F–Si 2.27 Å", "log10_prefactor": 12.9}], "SiH3CH3*": [{"step": "SiH3CH3* → SiH2CH3* + H*", "values": "as above"}, {"step": "SiH3CH3* → SiH3CH3(g)", "rev-vdW-DF2": [0.85, 0.85, 7.8, 9.3, 10.4], "r²SCAN+rVV10": [0.91, 0.91, 7.2, 8.8, 9.9], "optB88-vdW": [0.7, 0.7, 9.4, 10.7, 11.5], "RPBE": [0.1, 0.1, 13.0, 13.1, 13.1], "log10_prefactor": 16.8}, {"step": "SiH3CH3* → SiH3* + CH3*", "rev-vdW-DF2": [-0.4, 1.22, -0.1, 2.1, 3.7], "r²SCAN+rVV10": [-0.5, 1.28, -0.7, 1.6, 3.3], "optB88-vdW": [-0.46, 1.29, -0.8, 1.5, 3.2], "RPBE": [-0.29, 1.31, -1.0, 1.4, 3.0], "bonds_at_the_saddle": "C–Si 2.25 Å", "log10_prefactor": 12.9}]}, "the_precursor_alone": {"gases_given_off_less_taken_up_per_nm2": {"NbF5(g)": -7.3, "SiF4(g)": 6.3, "NbF4(g)": 1.7, "SiF2(g)": 0.047}, "left_on_each_nm2": {"NbF*": 4.5, "F*": 0.35}, "one_of_its_routes": "0.1786 NbSi2(s) + NbF5(g) → 0.03571 Nb5Si3(s) + NbF4(g) + 1/4 SiF4(g)", "steps": [{"step": "NbF5(g) → NbF5*", "values": "as above"}, {"step": "NbF5* → NbF4* + F*", "values": "as above"}, {"step": "NbF4* → NbF4(g)", "rev-vdW-DF2": [2.17, 2.17, -4.8, -0.9, 1.7], "r²SCAN+rVV10": [2.27, 2.27, -5.9, -1.9, 0.9], "optB88-vdW": [2.2, 2.2, -5.1, -1.2, 1.5], "RPBE": [1.26, 1.26, 4.9, 7.0, 8.5], "log10_prefactor": 18.1}, {"step": "5/7 NbSi2(s) → 1/7 Nb5Si3(s) + Si*", "times": "1/4", "reaction_energy_eV": {"rev-vdW-DF2": 0.27, "r²SCAN+rVV10": 0.28, "optB88-vdW": 0.15, "RPBE": 0.23}}, {"step": "Si* + F* → SiF*", "times": "1/4", "rev-vdW-DF2": [-0.3, 0.96, 2.9, 4.7, 5.9], "r²SCAN+rVV10": [-0.28, 1.02, 2.3, 4.2, 5.5], "optB88-vdW": [-0.19, 1.04, 2.1, 4.0, 5.4], "RPBE": [-0.39, 1.03, 2.2, 4.1, 5.4], "bonds_at_the_saddle": "F–Si 2.00 Å", "log10_prefactor": 13.2}, {"step": "SiF* + F* → SiF2*", "times": "1/4", "rev-vdW-DF2": [0.26, 0.7, 5.3, 6.6, 7.6], "r²SCAN+rVV10": [0.33, 0.83, 3.9, 5.5, 6.6], "optB88-vdW": [0.16, 0.69, 5.5, 6.8, 7.7], "RPBE": [0.17, 0.77, 4.7, 6.1, 7.1], "bonds_at_the_saddle": "F–Si 1.93 Å", "log10_prefactor": 12.8}, {"step": "SiF2* + F* → SiF3*", "times": "1/4", "rev-vdW-DF2": [-0.26, 0.0, 12.9, 12.9, 12.8], "r²SCAN+rVV10": [-0.26, 0.0, 12.9, 12.8, 12.7], "optB88-vdW": [-0.29, 0.0, 12.9, 12.8, 12.8], "RPBE": [-0.35, 0.0, 13.0, 13.1, 13.1], "bonds_at_the_saddle": "Si–F 2.23 Å", "log10_prefactor": 12.9}, {"step": "SiF3* + F* → SiF4*", "times": "1/4", "rev-vdW-DF2": [0.31, 0.95, 2.0, 3.7, 5.0], "r²SCAN+rVV10": [0.27, 0.94, 2.1, 3.9, 5.1], "optB88-vdW": [0.26, 0.91, 2.4, 4.1, 5.3], "RPBE": [-0.02, 0.86, 3.0, 4.6, 5.7], "bonds_at_the_saddle": "Si–F 1.73 Å", "log10_prefactor": 12.1}, {"step": "SiF4* → SiF4(g)", "times": "1/4", "rev-vdW-DF2": [0.22, 0.22, 12.9, 13.1, 13.1], "r²SCAN+rVV10": [0.26, 0.26, 12.5, 12.8, 13.0], "optB88-vdW": [0.3, 0.3, 12.1, 12.5, 12.7], "RPBE": [-0.08, 0.0, 13.0, 13.1, 13.1], "log10_prefactor": 15.0}]}, "by_thermodynamics": {"NbF5": {"reaction": "1.321 NbSi2(s) + NbF5(g) → 0.4643 Nb5Si3(s) + 5/4 SiF4(g)", "electronic energy, and free energy at 200, 300 and 400 °C with each gas at 1 bar, in eV": {"rev-vdW-DF2": [-1.81, -1.79, -1.79, -1.8], "r²SCAN+rVV10": [-2.28, -2.26, -2.26, -2.26], "optB88-vdW": [-1.94, -1.92, -1.92, -1.92], "RPBE": [-1.56, -1.54, -1.54, -1.54]}}, "SiH3CH3": {"reaction": "SiH3CH3(g) → SiC(s) + 3 H2(g)", "electronic energy, and free energy at 200, 300 and 400 °C with each gas at 1 bar, in eV": {"rev-vdW-DF2": [-0.01, -1.2, -1.38, -1.57], "r²SCAN+rVV10": [0.08, -1.11, -1.29, -1.48], "optB88-vdW": [0.03, -1.17, -1.35, -1.53], "RPBE": [0.6, -0.59, -0.77, -0.96]}}}, "decomposition_in_the_gas": {"method": "Single points in Gaussian bases in our DFT code, on PBE0-D3(BJ) structures, for the single steps that a search with the learned potential OrbMol-v2 found likeliest. Saddles have transition-state theory's rates, and bonds that break without one a ceiling, from rejoining at every collision. Surfaces, chains and routes of several steps aren't counted, and can be far faster. Against 5 measured rates of silanes' and aluminium alkyls' eliminations at high pressure, the rates were off by a mean factor of 18.1 in ωB97M-V, 19.8 in PBE0-D3(BJ) and 86.0 in r²SCAN-D4. So ωB97M-V missed our pass mark (tenfold, with differences under 50% off and 85% right in sign). No transition metal's rate was checked, nor the slowing at low pressure. These rates aren't in the simulation.", "NbF5": {"fastest_at_400_°C": "NbF5 → NbF4 + F", "doubts": ["Some of these results are doubtful; see the notes after them."], "log10 of a ceiling on the calculated channels' forward rate per second at 200, 300 and 400 °C": {"ωB97M-V": [-38.3, -28.5, -21.6], "PBE0-D3(BJ)": [-37.7, -28.0, -21.2], "r²SCAN-D4": [-41.2, -30.9, -23.7], "ωB97M(2)": [-39.0, -29.1, -22.1], "CCSD(T)": [-38.6, -28.7, -21.8]}, "notes_on_the_results": {"doubts": ["The splitting of Nb2F10 or Nb3F15 isn't counted as decomposition. The total lacks their reactions with each other, and the oligomers' own channels."]}}, "SiH3CH3": {"fastest_at_400_°C": "SiH3CH3 → SiHCH3 + H2", "doubts": ["This molecule is one of the check's. At 915 °C and high pressure, ωB97M-V's rate for single molecules is 1.8 times too slow."], "log10 of the calculated channels' forward rate per second at 200, 300 and 400 °C": {"ωB97M-V": [-14.1, -9.2, -5.7], "PBE0-D3(BJ)": [-12.9, -8.2, -4.9], "r²SCAN-D4": [-12.6, -7.9, -4.7], "ωB97M(2)": [-15.1, -10.0, -6.4], "CCSD(T)": [-14.6, -9.5, -6.0]}}}}, "simulated_growth": {"about": "Simulated every 25 °C. Growth is the metal's atoms a nm² in the last cycle, and counts from 0.15. That deposit may then still be changing, by tenfold or more. What one reactant deposits otherwise is named at about that share, and etching is a net loss of the metal. Such rates assume an endless supply of gas. Self-limited growth needn't be saturated, since the cycle may clear the residues that stop a reactant by itself. A window is where growth is self-limited, the metal's share of the deposit is within 9 at.% of the film's, the precursor doesn't go on depositing with its residues, and no foreign solid is named. One is named only if it's favoured at the end of every dose (in unlimited growth, of the precursor's), among the elements and the incomplete set of compounds, nearly all binary, that were calculated. The face also has to hold over one atom a nm² of each of its foreign elements, even if only in whole ligands, so a solid may be favoured within a window too. Of several, the one that gains most for each of its atoms is named, though another may be more stable. Where the cycles swing, and no solid passes that test in all of them, one that passes it in over half of them is named. All four functionals put every checked deposition from a halide, a carbonyl or RuO4 too far uphill, by about half of its enthalpy's mean size, so a lack of growth, or etching, may be false even where they agree.", "doubt": "Near or below the simulated amounts of H* and Si*, DFT's layers rebuild the face or react, so their saturation is unsure, and a real face may go on reacting.", "rev-vdW-DF2": {"Nb in a cycle": [0.081, 0.38, 0.68, 0.69, 1.0, 2.2, 8.1], "Si in a cycle": [0, 0, 0, 0.072, 0.69, 4.5, 16], "Nb from the precursor alone": [-0.011, -0.01, -0.03, -0.033, -0.031, -0.061, "etches all within reach"], "at_100_°C_where_the_cycles_give_no_growth": {"left_on_each_nm2": {"SiCH3*": 6.4, "NbF*": 4.8, "H*": 3.6, "Nb*": 0.082}, "most_limiting_step": "SiF2CH3* + F* → SiF3CH3*, in the dose and purge of NbF5. Its barrier on the bare face is 0.88 eV. Made ten times faster both ways, it raises the growth a few cycles later from 0.081 to 0.23, the most of 6 tried that pile up no residue."}}, "r²SCAN+rVV10": {"°C": [100, 150, 200, 250, 300, 350, 400], "Nb in a cycle": [0.5, 1.4, 2.1, 2.7, 3.3, 3.9, 5.7], "Si in a cycle": [0, 0, 0, 0.042, 0.31, 2.7, 7.5], "Nb from the precursor alone": [0, -0.068, -0.03, -0.043, -0.099, "etches all within reach", "etches all within reach"], "at_75_°C_where_the_cycles_give_no_growth": {"left_on_each_nm2": {"H*": 12, "Nb*": 7.8, "NbF*": 4.9, "SiCH3*": 1.9}, "most_limiting_step": "NbF5* → NbF4* + F*, in the dose and purge of NbF5. Its barrier on the bare face is 0.03 eV. Made ten times faster both ways, it raises the growth a few cycles later from 0.13 to 0.2, the most of 9 tried that pile up no residue."}}, "optB88-vdW": {"°C": [100, 150, 200, 250, 300, 350, 400], "Nb in a cycle": [1.5, 2.2, 3.0, 3.1, 2.4, 3.8, 7.9], "Si in a cycle": [0, 0, 0, 0.12, 0.82, 4.2, 16], "Nb from the precursor alone": [-0.0051, -0.05, -0.052, -0.032, -0.051, "etches all within reach", "etches all within reach"]}, "RPBE": {"°C": [100, 150, 200, 250, 300, 350, 400], "Nb in a cycle": [0, 0, 0, 0, 0, 0, 0], "Si in a cycle": [0, 0, 0, 0, 0, 0, 0], "Nb from the precursor alone": [0, 0, 0, 0, 0, 0, 0], "at_400_°C_where_the_cycles_give_no_growth": {"left_on_each_nm2": {"Si*": 16, "C2*": 0.37, "C*": 0.062}, "most_limiting_step": "NbF4* → NbF3* + F*, in the dose and purge of NbF5. Its barrier on the bare face is 0.63 eV. Made ten times faster both ways, it raises the growth a few cycles later from 9.3e-07 to 4.8e-06, the most of 19 tried that pile up no residue."}}, "rev-vdW-DF2, if every adsorbate crowds every other": {"50 to 100 °C": "no growth of NbSi2, with solid Nb2F5 favoured", "125 °C": "no growth of NbSi2", "150 °C": "self-limited growth, off the film's composition, with solid Nb6C5 favoured", "175 to 225 °C": "no growth of NbSi2, with solid Nb6C5 favoured", "250 °C": "no growth of NbSi2, with solid NbC favoured", "275 to 325 °C": "no growth of NbSi2, with solid Nb6C5 favoured", "350 °C": "no growth of NbSi2, with solid NbC favoured", "375 °C": "self-limited growth, off the film's composition, with solid NbC favoured", "400 °C": "self-limited growth, off the film's composition, with solid NbC favoured; a dose converts or removes nearly all of the main solid within reach, so the amounts may depend on that assumed depth", "425 to 450 °C": "self-limited growth, with solid NbC favoured; a dose converts or removes nearly all of the main solid within reach, so the amounts may depend on that assumed depth", "475 °C": "self-limited growth; a dose converts or removes nearly all of the main solid within reach, so the amounts may depend on that assumed depth", "500 to 650 °C": "no growth of NbSi2"}, "rev-vdW-DF2, if a metal atom can join or leave the film with one halogen, as at a kink": {"75 to 100 °C": "no growth of NbSi2, with solid Nb6C5 favoured", "125 to 225 °C": "self-limited growth, off the film's composition, with solid Nb6C5 favoured", "250 °C": "self-limited growth, off the film's composition, with solid NbC favoured", "275 °C": "self-limited growth, off the film's composition, with solid Nb6C5 favoured", "300 to 325 °C": "self-limited growth, off the film's composition, with solid C favoured", "350 to 375 °C": "self-limited growth, with solid C favoured", "400 to 650 °C": "self-limited growth, with solid C favoured; a dose converts or removes nearly all of the main solid within reach, so the amounts may depend on that assumed depth"}}, "one_simulated_cycle": {"about": "Only the largest amounts are given.", "doses": [{"dose": "NbF5", "gases_given_off_less_taken_up": {"SiF3CH3(g)": 1.0, "NbF5(g)": -0.81, "SiHF3(g)": 0.28, "C2H2(g)": 0.17, "H2(g)": 0.12, "NbF4(g)": 0.019}, "left_after_its_purge": {"SiCH3*": 5.1, "CHC*": 3.2, "NbF*": 0.81, "Nb*": 0.33, "H*": 0.067}, "change_in_solids": {"Nb(s)": 0.74, "Nb3Si(s)": -0.027}}, {"dose": "SiH3CH3", "gases_given_off_less_taken_up": {"H2(g)": 2.6, "SiH3CH3(g)": -1.6, "C2H2(g)": 0.081, "SiF3CH3(g)": 0.026, "C2H4(g)": 0.023}, "left_after_its_purge": {"SiCH3*": 6.4, "CHC*": 3.2, "NbF*": 0.73, "Nb*": 0.33, "H*": 0.067}, "change_in_solids": {"Nb(s)": -0.42, "Nb5Si3(s)": 0.08, "Nb3Si(s)": 0.031}}]}, "simulated_window_up_to_400_°C": {"rev-vdW-DF2": "none", "r²SCAN+rVV10": "none", "optB88-vdW": "none", "RPBE": "none", "agreement": "No functional has one.", "rev-vdW-DF2, if every adsorbate crowds every other": "none", "rev-vdW-DF2, if a metal atom can join or leave the film with one halogen, as at a kink": "none", "self-limited growth, without the window's other conditions": {"rev-vdW-DF2": "125 to 400 °C", "r²SCAN+rVV10": "100 to 400 °C", "optB88-vdW": "50 to 400 °C", "RPBE": "none"}}}